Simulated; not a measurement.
{"formula": "TiFe2Pt3", "space_group": "Pmmm", "property": "electric field gradients and quadrupole couplings", "method": {"name": "r²SCAN", "program": "dft", "known_error": "These runs use the DFT code's usual PAW data, as the ground state did."}, "notes": ["The gradients are for atoms at rest. Vzz is the tensor's principal value of largest size. A coupling is the size of eQVzz/h, for the isotope's tabulated quadrupole moment Q (Stone, IAEA, INDC(NDS)-0833, 2021). A site's number counts its element's sites in the structure's order.", "Spin–orbit coupling is left out, which can move the gradients at and beside Pt. In our tests it moved some heavy elements' by next to nothing, and Bi's in Bi₂Se₃ by over half.", "The gradients are those of the magnetic state, whose order, uneven filling of the orbitals or slight distortion can give a site a gradient or an asymmetry that the structure's symmetry forbids. Where it makes a site's atoms differ, the largest is given. An NQR line leaves out the hyperfine field of that order, which would split it.", "The remaining notes are on the crystal's structure and ground state.", "r²SCAN puts the magnetic metals Cr, Fe and Co too low in energy beside many of their compounds, so one that has been made can seem unstable, most of all where that element is among its competing phases.", "r²SCAN can give a metal moments that are too large, or that the real one lacks, and can choose the wrong order."], "caution": "Some of these results are doubtful; see the notes after them.", "values": {"sites": {"Ti": {"Vzz_1e21_V_per_m2": -0.77, "asymmetry": 0.06, "isotope": "49Ti", "quadrupole_coupling_size_MHz": 4.61, "highest_NQR_line_MHz": 0.988}, "Fe": {"Vzz_1e21_V_per_m2": 3.6, "asymmetry": 0.72}, "Pt1": {"Vzz_1e21_V_per_m2": 1.95, "asymmetry": 0.7, "Vzz_axis": "along b"}, "Pt2": {"Vzz_1e21_V_per_m2": 10.1, "asymmetry": 0.4, "Vzz_axis": "along b"}}}, "structure": {"cell": {"a": 2.772, "b": 3.773, "c": 8.224}, "sites": [["Ti", "1a", 0, 0, 0], ["Fe", "2q", 0, 0, 0.3442], ["Pt", "1h", 0.5, 0.5, 0.5], ["Pt", "2t", 0.5, 0.5, 0.1704]], "relaxed_in": "r²SCAN", "starting_structure": "a calculated one from the Alexandria database"}, "ground_state": {"method": "r²SCAN", "program": "dft", "energy_above_hull_meV_per_atom": 30, "magnetic_order": "ferrimagnetic"}, "notes_on_the_results": {"notes": ["By Löwdin's projections in the DFT code, Pt1's d orbitals hold 9.03 electrons, and dxy + dx²−y² − (dxz + dyz)/2 − dz² is −0.04, with z along the axis of Vzz; Pt2's d orbitals hold 8.97 electrons, and dxy + dx²−y² − (dxz + dyz)/2 − dz² is −0.02, with z along the axis of Vzz. These counts move charge from anions to cations, so they compare only between sites with like neighbours, and to about 0.03 electron. A positive imbalance makes Vzz more positive, but uneven p orbitals, which aren't counted, often outweigh it.", "The gradient at Pt1 and Pt2 is what is left of large parts that cancel.", "At Ti and Fe, a coarser mesh of k-points may change the gradient by up to a quarter, or by 0.04 × 10²¹ V/m² where it is small.", "We haven't compared a gradient at Pt1 and Pt2 with measurement, so the known error doesn't cover it."]}, "run_times": {"this_property": ["r²SCAN single point with electric field gradients (6 atoms, 4,410 k-points, spin-polarised): 80 s on 16 vCPUs (Intel Xeon).", "r²SCAN single point with electric field gradients on a coarser k-mesh as a check (6 atoms, 2,184 k-points, spin-polarised): 3.5 min on 4 vCPUs (Intel Xeon).", "r²SCAN single point (6 atoms, 990 k-points, spin-polarised): 46 s on 4 vCPUs (AMD EPYC).", "Together these used 38 vCPU-minutes."]}}